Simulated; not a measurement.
{"step": "Al(Cp)* → Al* + (Cp)*", "abbreviations": {"Cp": "cyclopentadienyl, C5H5"}, "face": "IrAl(110)", "about": "Part of a network of reactions for the thermal atomic layer deposition of IrAl on itself. The slab was cut from the crystal at rev-vdW-DF2's lattice (a = 3.006 Å), and is 6.5 Å thick, with its lowest 50% of atoms held and Al and Ir outermost. In rev-vdW-DF2 it had the lowest surface energy, by only 1 to 3%, of 8 endings of 5 low-index faces that aren't polar, each in its smallest cell, at chemical potentials midway between those of the film's equilibria with its two neighbouring solids. In rev-vdW-DF2's tests of this slab with Cl, CO and an adatom, a finer k-mesh than the energies' moved an energy of adsorption by up to 0.04 eV (2.2%), a wider cell (where the site was the same) by 0.02 eV (1.0%), and more held layers by 0.08 eV (4.1%), where the percentages are of those energies' mean size.", "method": "Plane-wave PAW DFT in our DFT code. rev-vdW-DF2 made the structures and vibrations, from starts that learned potentials proposed, and r²SCAN+rVV10, optB88-vdW and RPBE are single points on those structures. optB88-vdW is close kin to rev-vdW-DF2, so their agreement shows little, and RPBE has no dispersion, so it binds large fragments too weakly. A star marks what is adsorbed. Each fragment is alone in its cell on a clean face, where a film that grows is crowded and rough. Energies are electronic, with no zero-point energy unless they say so. The slab is Al32Ir32, with its lowest 32 atoms held, in a cell of 1.02 nm² by 22.5 Å, with a dipole correction. Its k-mesh is 2×2 shifted for structures and 3×3 for energies, which are extrapolated from a Gaussian smearing of 0.2 eV. Each energy had a search for lower electronic states. rev-vdW-DF2's also tested for a magnet, and the other methods have spin only where it found one. Wavenumbers are with the slab held still, so by the reduced mass the stretch of a bond to one of its atoms is too low, by up to about half where that atom is much the lighter. Reactants and products are each at their lowest found, and apart, from runs that aren't among those timed here. Free molecules and solids were relaxed in rev-vdW-DF2 too, in cells and meshes of their own, and each method has one cutoff for them and the slab. Atoms count as bonded within 1.22 times the sum of their covalent radii plus 0.1 Å, and hollows of different stacking aren't told apart.", "search": "The learned potential PET-MAD began 32 scans, and refined the lowest, which it also tried at 24 other places. Another learned potential climbed from 32 copies of the lowest tops. DFT tried 3 of the lowest paths, and a lower one may exist. Moves between sites and conformers are taken to be faster than the step. One calculator jumped between all these structures, which is the likely cause of any warning on its trajectory's energy.", "known_errors": ["Against 15 barriers of small molecules on Ru, Rh, Ir and NiAl, derived from measurements (three are those of functionals that match molecular beams, one of them RPBE), the mean absolute error was 0.41 eV (46% of the mean size) in rev-vdW-DF2, 0.50 (55%) in r²SCAN+rVV10, 0.35 (39%) in optB88-vdW and 0.16 (18%) in RPBE. On average rev-vdW-DF2 put the 7 from the gas 0.56 eV (77%) too low, the 5 splittings on the surface 0.29 eV (31%) too low and the 3 recombinations 0.28 eV (22%) too high. In rev-vdW-DF2, 29 differences between them of over 0.2 eV (0.87 on average) were 58% off, and 86% had the right sign. So rev-vdW-DF2 missed our pass mark (0.2 eV and 25%, with differences under 50% off and 85% right in sign). RPBE met it. Trends between faces are barely tested. No measured case had a halogen, a precursor or a large ligand, or was on Mo or a silicide.", "In all 26 whole reactions that were checked against tabulated enthalpies (of metal halides, carbonyls and RuO₄), all four methods put the way from the gaseous precursor to the film too far uphill, by a mean 1.6 to 1.9 eV a molecule (47% to 57% of the mean size). Their spread doesn't show this error, and how it's shared among the steps is unknown.", "A random 162 steps were searched again on PET-MAD alone, about three times as hard and from another seed. In rev-vdW-DF2 its top was over 0.1 eV lower (about 14% of a typical barrier) in 24, and that much higher in 11. Only 10 of the lower ones were converged saddles that lead to the products, and those were at most 0.5 eV lower.", "As a test of the program alone, VASP made r²SCAN+rVV10 single points on the same structures for 1099 steps of smaller fragments without spin. Its barriers differed from our DFT code's by a mean 0.004 eV (0.6% of their mean size), and by at most 0.03."], "outcome": "The top is a saddle that was converged on DFT's forces, with a negative curvature along its mode. DFT relaxations from its two sides gave the structures before and after it. Those could stop at 0.05 eV/Å, so either may be a shelf and no true minimum.", "top_above_the_reactants_eV": {"rev-vdW-DF2": 1.16, "r²SCAN+rVV10": 1.33, "optB88-vdW": 1.21, "RPBE": 1.74, "range": "0.58 eV, 43% of their mean size (0.17 eV without RPBE)"}, "top_above_the_free_molecule_eV": {"rev-vdW-DF2": -2.18, "r²SCAN+rVV10": -2.6, "optB88-vdW": -2.07, "RPBE": -0.93, "range": "1.67 eV, 86% of their mean size (0.53 eV without RPBE)", "signs": "agree"}, "reaction_energy_eV": {"rev-vdW-DF2": 0.46, "r²SCAN+rVV10": 0.56, "optB88-vdW": 0.6, "RPBE": 1.13, "range": "0.67 eV, 97% of their mean size (0.14 eV without RPBE)", "signs": "agree"}, "rates": {"about": "By transition-state theory, at kT/h over the highest in free energy of the top and the two sides, with no tunnelling, diffusion or count of equivalent paths. Where two fragments meet, a constant is per site, and is to be multiplied by both coverages. The adsorbate's atoms vibrate harmonically on a rigid slab, with imaginary modes and those under 50 cm⁻¹ raised to that, which understates the entropy of what is loosely bound.", "°C": [200, 300, 400], "forward": {"rev-vdW-DF2_zero_point_change_to_the_top_eV": -0.07, "rev-vdW-DF2_prefactor_over_the_top_at_300_°C_per_s": "5.9e+11", "log10_rate_constant_per_s": {"rev-vdW-DF2": [0.1, 2.2, 3.6], "r²SCAN+rVV10": [-1.6, 0.7, 2.4], "optB88-vdW": [-0.4, 1.7, 3.3], "RPBE": [-6.0, -2.9, -0.7], "range": [6.1, 5.1, 4.3], "range_without_RPBE": [1.7, 1.5, 1.2]}}, "backward": {"rev-vdW-DF2_zero_point_change_to_the_top_eV": -0.04, "rev-vdW-DF2_prefactor_over_the_top_at_300_°C_per_s": "9.1e+12", "log10_rate_constant_per_s": {"rev-vdW-DF2": [5.8, 7.1, 8.0], "r²SCAN+rVV10": [5.1, 6.5, 7.5], "optB88-vdW": [6.8, 7.9, 8.7], "RPBE": [6.9, 8.0, 8.7], "range": [1.8, 1.5, 1.2], "range_without_RPBE": [1.7, 1.4, 1.2]}}, "from_the_gas": {"about": "Of an ideal gas that is trapped at every collision, and then either leaves or takes this step, on 15 sites a nm².", "collisions_per_site_and_s_at_10_Pa": [8400.0, 7600.0, 7100.0], "log10_chance_per_collision": {"rev-vdW-DF2": [0.0, 0.0, 0.0], "r²SCAN+rVV10": [0.0, 0.0, 0.0], "optB88-vdW": [0.0, 0.0, 0.0], "RPBE": [0.0, 0.0, 0.0], "range": [0.0, 0.0, 0.0], "range_without_RPBE": [0.0, 0.0, 0.0]}}}, "in_rev-vdW-DF2": {"apart": {"Al(Cp)*": "Al to 2 Al and 2 Ir", "Al*": "Al to 2 Al and 2 Ir", "(Cp)*": "C to 1 Ir (×3); C to 1 Al"}, "along_the_path": {"before": {"eV_against_the_top_on_the_structures_mesh": -1.16, "parting_Al1–C10_Å": 2.25, "bonded": "Al to 2 Al and 2 Ir"}, "top": {"eV_against_the_top_on_the_structures_mesh": 0.0, "parting_Al1–C10_Å": 3.2, "bonded": "Al to 2 Al and 2 Ir; C to 1 Ir"}, "after": {"eV_against_the_top_on_the_structures_mesh": -0.52, "parting_Al1–C10_Å": 3.81, "bonded": "Al to 2 Al and 2 Ir; C to 1 Ir (×3)"}}, "at_the_top": {"bonds_to_the_slab_Å": {"Al1–Ir(s)": [2.41, 2.41], "Al1–Al(s)": [2.87, 2.88], "C4–Ir(s)": [2.25]}, "own_bonds_Å": {"C2–C4": 1.46, "C4–C6": 1.48, "C6–C8": 1.4, "C2–C10": 1.39, "C8–C10": 1.43}, "bader_charge_e": 0.84, "bader_charges_e": {"Al1": 1.17, "C2": -0.07, "C4": -0.1, "C6": -0.18, "C8": -0.1, "C10": -0.07}, "work_function_eV": {"clean": 5.22, "with_it": 4.37}, "d_band_centre_of_the_bonded_atoms_when_clean_eV": -1.69, "largest_move_of_a_slab_atom_Å": 0.17, "wavenumbers_cm-1": "35i 80 107 135 154 180 228 275 315 569 596 708 734 776 801 810 830 869 941 998 1039 1047 1082 1221 1277 1341 1375 1444 2885 3013 3080 3120 3126", "structure_Å": "Al1 0.00 0.00 1.70; C2 -2.13 2.77 2.73; H3 -2.90 2.02 2.91; C4 -2.38 4.03 2.06; H5 -3.30 4.57 2.32; C6 -1.10 4.77 2.15; H7 -1.03 5.87 2.08; C8 -0.16 3.94 2.77; H9 0.88 4.19 2.97; C10 -0.81 2.73 3.16; H11 -0.34 1.93 3.73; Al(s) 1.82 -1.28 -0.12; Al(s) -1.83 1.24 -0.13; Ir(s) 0.86 1.22 -0.19; Ir(s) -0.90 -1.26 -0.16; Ir(s) -2.61 3.70 -0.16"}}, "notes": ["No barrier was sought between the gas and its adsorbed state."], "run_times": ["a search for a fragment's poses with the learned potential PET-MAD (75 atoms): 436 s on 16 vCPUs (AMD EPYC).", "a search for a step's saddles with the learned potential PET-MAD (75 atoms): 1,265 s on 16 vCPUs (AMD EPYC).", "rev-vdW-DF2 search for a saddle and its ends in our DFT code, with the learned potential PET-MAD choosing the steps, 2 runs (75 atoms): 284 to 605 s each on 16 vCPUs (AMD EPYC, Intel Xeon).", "rev-vdW-DF2 relaxation of a slab in our DFT code (64 atoms): 18 s on 16 vCPUs (AMD EPYC).", "rev-vdW-DF2 single point on a slab in our DFT code, with a search for lower electronic states, 3 runs (64 to 75 atoms): 18 to 256 s each on 16 vCPUs (AMD EPYC, Intel Xeon).", "r²SCAN+rVV10 single point on a slab in our DFT code, with a search for lower electronic states, 2 runs (64 to 75 atoms): 67 to 323 s each on 16 vCPUs (AMD EPYC, Intel Xeon).", "optB88-vdW single point on a slab in our DFT code, with a search for lower electronic states, 2 runs (64 to 75 atoms): 24 to 79 s each on 16 vCPUs (AMD EPYC, Intel Xeon).", "RPBE single point on a slab in our DFT code, with a search for lower electronic states, 2 runs (64 to 75 atoms): 18 to 46 s each on 16 vCPUs (AMD EPYC, Intel Xeon).", "searches for saddles and their ends with a learned potential, and not DFT (75 atoms): 8 s on one shared H100.", "rev-vdW-DF2 force constants of an adsorbate by finite differences in our DFT code, 2 runs (75 atoms): 268 to 340 s each on 16 vCPUs (AMD EPYC)."]}